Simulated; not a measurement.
{"formula": "Ba6As2NSe", "space_group": "P2_1/c", "property": "electric field gradients and quadrupole couplings", "method": {"name": "r²SCAN+rVV10", "program": "dft", "known_error": "In our tests on 74 crystals, none a known magnet or with a U, 83 quadrupole couplings lay typically 10% from the measured ones, but small ones can be far off, and in four salts with nearly degenerate d orbitals Fe's Mössbauer splittings were mostly 1.6 to 3 times too large."}, "notes": ["The gradients are for atoms at rest. Vzz is the tensor's principal value of largest size. A coupling is the size of eQVzz/h, for the isotope's tabulated quadrupole moment Q (Stone, IAEA, INDC(NDS)-0833, 2021). A site's number counts its element's sites in the structure's order.", "At Ba1, Ba2, Ba3, N and Se, a coarser mesh of k-points may change the gradient by up to a quarter, or by 0.04 × 10²¹ V/m² where it is small.", "The gradients are those of the magnetic state, whose order, uneven filling of the orbitals or slight distortion can give a site a gradient or an asymmetry that the structure's symmetry forbids. Where it makes a site's atoms differ, the largest is given. An NQR line leaves out the hyperfine field of that order, which would split it."], "caution": "Some of these results are doubtful; see the notes after them.", "structure": {"cell": {"a": 7.481, "b": 8.516, "c": 13.305, "beta": 124.09}, "sites": [["Ba", "4e", 0.0937, 0.2082, 0.4349], ["Ba", "4e", 0.2341, 0.6696, 0.4358], ["Ba", "4e", 0.36, 0.0471, 0.229], ["As", "4e", 0.2026, 0.0973, 0.748], ["N", "2a", 0, 0, 0], ["Se", "2d", 0.5, 0, 0.5]], "relaxed_in": "r²SCAN+rVV10", "starting_structure": "a calculated one from the Alexandria database"}, "values": {"sites": {"Ba1": {"Vzz_1e21_V_per_m2": -17.8, "asymmetry": 0.37, "isotope": "137Ba", "quadrupole_coupling_size_MHz": 102, "highest_NQR_line_MHz": 52.0}, "Ba2": {"Vzz_1e21_V_per_m2": -15.1, "asymmetry": 0.12, "isotope": "137Ba", "quadrupole_coupling_size_MHz": 86.2, "highest_NQR_line_MHz": 43.2}, "Ba3": {"Vzz_1e21_V_per_m2": 15.5, "asymmetry": 0.6, "isotope": "137Ba", "quadrupole_coupling_size_MHz": 88.3, "highest_NQR_line_MHz": 46.7}, "As": {"Vzz_1e21_V_per_m2": -3.4, "asymmetry": 0.84, "Vzz_axis": "at 40° to its shortest bond (to Ba)", "isotope": "75As", "quadrupole_coupling_size_MHz": 25.5, "highest_NQR_line_MHz": 14.2}, "N": {"Vzz_1e21_V_per_m2": 0.89, "asymmetry": 0.55, "isotope": "14N", "quadrupole_coupling_size_MHz": 0.439, "highest_NQR_line_MHz": 0.389}, "Se": {"Vzz_1e21_V_per_m2": 3.79, "asymmetry": 0.98}}}, "ground_state": {"method": "r²SCAN+rVV10", "program": "dft", "energy_above_hull_meV_per_atom": 73, "magnetic_order": "ferromagnetic"}, "notes_on_the_results": {"notes": ["By Löwdin's projections, As's p orbital along the axis of Vzz holds 1.33 electrons, and the two across it 1.33 each on average. These counts move charge from anions to cations, so they compare only between sites with like neighbours, and to about 0.03 electron. In our tests an imbalance of under 0.2 electron followed the gradient poorly.", "Where the asymmetry is near 1, Vzz's sign and axis say little.", "The remaining notes are on the crystal's structure and ground state.", "DFT often gives a metal weak moments that the real one lacks, so this one's may not be real."]}, "run_times": {"this_property": ["r²SCAN+rVV10 single point with electric field gradients, 2 runs (20 atoms, spin-polarised): 95 s (140 k-points) and 3.3 min (280 k-points) on 16 vCPUs (Intel Xeon).", "r²SCAN+rVV10 single point (20 atoms, 140 k-points, spin-polarised): 1.9 min on 16 vCPUs (Intel Xeon).", "Together these used 1.8 vCPU-hours."]}}